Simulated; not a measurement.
{"formula": "Mg14CoBi", "space_group": "P-6m2", "property": "magnetic moments under pressure", "method": {"name": "r²SCAN, from cells of slightly less and more volume with the shape and atoms relaxed, at 0 K", "program": "dft", "known_error": "In our tests of r²SCAN on three strongly magnetic metals, the net moment's fall with pressure was within 12% of the measured one in two of them, but three times too small in YFe₂, and in 29 crystals whose d ln m/d ln V was 1 or more, another meta-GGA found no magnetic order in half, and typically differed by a factor of two in the rest."}, "notes": ["The values leave out spin–orbit coupling.", "The remaining notes are on the crystal's structure and ground state.", "r²SCAN puts the magnetic metals Cr, Fe and Co too low in energy beside many of their compounds, so one that has been made can seem unstable, most of all where that element is among its competing phases.", "r²SCAN can give a metal moments that are too large, or that the real one lacks, and can choose the wrong order."], "caution": "The crystal's structure or ground state is in some doubt; see the notes after the results.", "values": {"log_moment_slope_with_log_volume": 0.36, "hydrostatic_bulk_modulus_GPa": 42.2}, "structure": {"cell": {"a": 6.296, "c": 10.201}, "sites": [["Mg", "2g", 0, 0, 0.252], ["Mg", "3j", 0.8358, 0.1642, 0], ["Mg", "3k", 0.8326, 0.1674, 0.5], ["Mg", "6n", 0.4972, 0.5028, 0.2339], ["Co", "1c", "1/3", "2/3", 0], ["Bi", "1d", "1/3", "2/3", 0.5]], "relaxed_in": "r²SCAN", "starting_structure": "a calculated one from the Alexandria database"}, "ground_state": {"method": "r²SCAN", "program": "dft", "energy_above_hull_meV_per_atom": 102, "magnetic_order": "antiferromagnetic"}, "notes_on_the_results": {"notes": ["With 2% less and more volume (steps of 0.02 in ln V), and the shape and atoms relaxed, in the same magnetic order, the pressure changes by +0.88 and −0.81 GPa, which is a bulk modulus of 42.2 GPa. Each 1% of volume changes a by 0.32% and c by 0.36%.", "The integral of the spin density's size, which is 0.15 μB per atom, changes by −0.77% when squeezed and by +0.66% when stretched, so d ln m/d ln V is 0.36.", "The remaining notes are on the crystal's structure and ground state.", "In its magnetic order, a distortion strains the crystal by up to 0.2% and shifts atoms by up to 0.02 Å, which is averaged out in the structure that is given."]}, "run_times": {"this_property": ["r²SCAN relaxation in a fixed cell, 8 runs (32 atoms, 135 k-points, spin-polarised): from 91 s (1 step) to 5.6 min (4 steps) on 16 vCPUs (Intel Xeon), summing to 27 min."]}}